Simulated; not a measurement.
{"formula": "La4InSbS9", "space_group": "P4_12_12", "property": "a calculation that gave no result", "of": "relaxed structure and ground state", "method": {"name": "r²SCAN", "program": "VASP 6.6.1", "in_general": "The crystal is relaxed with density functional theory in VASP, a plane-wave PAW code, using r²SCAN, a meta-GGA functional, with spin. DFT starts from a learned potential's guess (PET-MAD or PET-OMat) where that lies near the starting structure, and from the starting structure too where the guess goes far. A few collinear magnetic orders are tried wherever a moment survives, and the relaxation keeps the starting symmetry unless such an order lowers it. All this is at 0 K, for perfectly ordered crystals, without zero-point energy, spin–orbit coupling, a Hubbard U or long-range dispersion forces. VASP gives the energies, forces and stresses, and our own optimiser moves the atoms and the cell, with the stress corrected for the finite cutoff."}, "notes": ["Its times may leave out other runs that it had begun."], "structure": {"relaxed_in": null, "starting_structure": "a measured one from the Crystallography Open Database", "before_relaxation": {"space_group": "P4_12_12", "cell": {"a": 10.273, "c": 28.312}, "sites": [["La", "8b", 0.003, 0.2319, 0.1991], ["La", "8b", 0.0104, 0.3518, 0.0524], ["La", "8b", 0.0558, 0.729, 0.9082], ["La", "8b", 0.0597, 0.2759, 0.9116], ["In", "8b", 0.0129, 0.7966, 0.0472], ["Sb", "8b", 0.0072, 0.1386, 0.6942], ["S", "4a", 0.1834, 0.1834, 0], ["S", "4a", 0.8107, 0.8107, 0], ["S", "8b", 0.002, 0.6059, 0.0987], ["S", "8b", 0.0032, 0.4964, 0.7182], ["S", "8b", 0.0053, 0.986, 0.1022], ["S", "8b", 0.0075, 0.1763, 0.7883], ["S", "8b", 0.017, 0.8143, 0.8001], ["S", "8b", 0.1757, 0.7026, 0.6264], ["S", "8b", 0.1895, 0.2988, 0.1275], ["S", "8b", 0.194, 0.7945, 0.5035]]}}, "notes_on_the_results": {"notes": ["It was stopped before it finished."]}, "run_times": {"this_calculation": ["The learned potential PET-MAD, first guess at the structure, which DFT may not use (120 atoms): 14 s on 4 vCPUs (Intel Xeon).", "VASP, r²SCAN single point (120 atoms, 4 k-points, spin-polarised, light settings): 3.9 h on 16 vCPUs (Intel Xeon).", "The learned potential PET-OMat, finite-difference Hessian to precondition DFT's relaxation (120 atoms): 35 s on 4 vCPUs (AMD EPYC).", "VASP, r²SCAN relaxation, unfinished (120 atoms, 4 k-points): 10 h on 32 vCPUs (AMD EPYC).", "Together these used 382 vCPU-hours."]}}